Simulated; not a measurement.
{"formula": "C16H13BrO4", "space_group": "P-1", "property": "refractive index and optical absorption", "method": {"name": "r²SCAN+rVV10 by independent particles, moved to HSE06's gap, without excitons, local fields, phonons or spin–orbit coupling", "program": "dft", "known_error": "In our tests on three crystals of molecules or rare-gas atoms the refractive index was 6 to 9% too high, partly because their relaxed cells are denser than the measured ones."}, "notes": ["Local fields, which are strong in a molecule or a molecular ion, would lower the index most along its bonds, and can halve the birefringence, though they hardly changed a carbonate's.", "The onsets rest on HSE06's gap, which is too narrow in such crystals, and leave out excitons, which lower a real edge and so take back much of that error, or reverse it. In our two tests, that gap lay 0.3 and 0.4 eV above the measured edge of absorption.", "Coordinates of k are in the reciprocal axes of the conventional cell.", "The remaining notes are on the crystal's structure and ground state.", "In a crystal of molecules, the gap in r²SCAN+rVV10 was typically 35 to 45% narrower than by G₀W₀ in our tests."], "structure": {"cell": {"a": 7.842, "b": 7.643, "c": 11.152, "alpha": 86.99, "beta": 84.32, "gamma": 89.9}, "sites": [["C", "2i", 0.0287, 0.1281, 0.3485], ["C", "2i", 0.0451, 0.2317, 0.4455], ["C", "2i", 0.0583, 0.7631, 0.0154], ["C", "2i", 0.0863, 0.5244, 0.1636], ["C", "2i", 0.083, 0.4565, 0.7924], ["C", "2i", 0.1028, 0.7126, 0.4887], ["C", "2i", 0.1112, 0.2185, 0.9396], ["C", "2i", 0.1307, 0.9222, 0.683], ["C", "2i", 0.1593, 0.6357, 0.0686], ["C", "2i", 0.1833, 0.3256, 0.8426], ["C", "2i", 0.2647, 0.7596, 0.5192], ["C", "2i", 0.2771, 0.8655, 0.6165], ["C", "2i", 0.3601, 0.2918, 0.7936], ["C", "2i", 0.4086, 0.7283, 0.9427], ["C", "2i", 0.4072, 0.6034, 0.3374], ["C", "2i", 0.4241, 0.7061, 0.4487], ["H", "2i", 0.0894, 0.6341, 0.4119], ["H", "2i", 0.1104, 0.8451, 0.9387], ["H", "2i", 0.1403, 1.0069, 0.7568], ["H", "2i", 0.1385, 0.5414, 0.7179], ["H", "2i", 0.1653, 0.4227, 0.2006], ["H", "2i", 0.1703, 0.2635, 0.4716], ["H", "2i", 0.1906, 0.121, 0.9807], ["H", "2i", 0.3258, 0.6741, 0.2775], ["H", "2i", 0.3516, 0.4748, 0.3643], ["H", "2i", 0.3526, 0.7165, 0.8575], ["H", "2i", 0.4025, 0.9048, 0.6387], ["H", "2i", 0.3994, 0.8634, 0.9702], ["H", "2i", 0.4582, 0.3124, 0.0677], ["O", "2i", 0.3266, 0.6105, 0.0345], ["O", "2i", 0.4294, 0.4285, 0.7237], ["O", "2i", 0.4373, 0.1564, 0.8124], ["O", "2i", 0.4346, 0.2577, 0.5229], ["Br", "2i", 0.2301, 0.0491, 0.259]], "relaxed_in": "r²SCAN+rVV10", "starting_structure": "a measured one from the Crystallography Open Database"}, "values": {"refractive_index_at_long_wavelengths": 1.81, "electronic_permittivity": 3.28, "refractive_index_at_589_nm": 1.87, "refractive_index_at_589_nm_by_polarisation": {"at 18° from b": 1.71, "at 22° from c": 1.73, "at 26° from a": 2.14}, "birefringence_at_long_wavelengths": 0.361, "birefringence_at_589_nm": 0.431, "abbe_number": 18, "onset_of_direct_absorption_at_1_per_μm_eV": 4.05, "onset_above_band_gap_eV": 0.55, "onset_of_direct_absorption_at_10_per_μm_eV": 4.33, "direct_absorption_at_589_nm_per_μm": 0, "efficiency_of_an_ideal_solar_cell_0.5_μm_thick_by_direct_absorption_percent": 0.2}, "ground_state": {"method": "r²SCAN+rVV10", "program": "dft", "energy_above_hull_meV_per_atom": 237, "magnetic_order": "none"}, "notes_on_the_results": {"notes": ["Every transition is moved up by 0.84 eV, which makes the least direct gap 3.53 eV, as in HSE06. The band gap in HSE06 is 3.50 eV, and without phonons nothing is absorbed between the two.", "The transition across r²SCAN+rVV10's least direct gap, at a point near k = (−0.37, 0.3, 0.04), is forbidden or nearly so: its Kane energy 2|p|²/m is under 0.01 eV. The first transition at that point whose mean Kane energy is 1 eV or more lies 0.93 eV higher.", "Direct absorption that is under 1 per μm, but can still matter in a thick piece, begins at the least direct gap of 3.53 eV.", "Some polarisation reaches 1 per μm at 3.88 eV, and at 4.57 eV all of them do, a spread of 0.69 eV. The first polarisation lies at 7° from a and the last at 31° from c, 58° apart. In between, the strongest absorption falls back to 0.30 per μm, at 4.00 eV.", "Up to 11 eV, the mean ε₂, smoothed by 0.1 eV, has peaks of 6.8 at 4.7 eV, 3.5 at 6.1 eV, 1.5 at 7.8 eV and 3.3 at 9.5 eV.", "The remaining notes are on the crystal's structure and ground state.", "Its volume ends 7% smaller than in the measured structure from which it began. The calculation leaves out thermal and zero-point expansion."]}, "run_times": {"this_property": ["HSE06 single point with band energies (68 atoms, 18 k-points, bands at 8 k-points): 55 s on 32 vCPUs (Intel Xeon).", "r²SCAN+rVV10 single point with independent-particle optics (68 atoms, 32 k-points, 270 bands, k·p interpolation between the k-points): 97 s on 16 vCPUs (Intel Xeon).", "r²SCAN+rVV10 single point with independent-particle optics (68 atoms, 32 k-points, 1 k-point for the optics, 95 empty bands): 62 s on 16 vCPUs (Intel Xeon).", "Together these used 72 vCPU-minutes."]}}